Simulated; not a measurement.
{"formula": "Ba2MgSbO6", "space_group": "R-3m", "property": "relaxed structure and formation energy", "method": {"name": "r²SCAN", "program": "dft", "known_error": "On oxides and halides in our tests, it missed measured formation enthalpies by 0.07 eV per atom and volumes by 1% on average. Its competing phases and elements may have used any of our builds. Put on one zero, their energies agreed within 0.13 meV per atom in nine of ten, but about one magnetic run in fifty ended in another state."}, "notes": ["A learned potential took the relaxation's first steps, and DFT finished it. No distortion of lower symmetry was looked for, except any that an order of spins or orbitals brings, so the crystal may be unstable against one.", "The values with spin–orbit coupling rest on a further run, with no atom moved and the spins started along c. All the others leave it out.", "The hull is built from a list of measured and predicted phases of these elements, in the same method. Most of those were relaxed by a learned potential and then loosely by DFT, which in a few left the potential's cell as it was.", "The states at the Fermi level are averaged over about 0.1 eV.", "A label such as Ba1 counts that element's sites, in the structure's order.", "The formation energy is relative to bcc Ba, hcp Mg, rhombohedral Sb and O₂ molecules.", "Our list of phases has no other structure of this formula, so none was compared.", "r²SCAN can give a metal moments that are too large, or that the real one lacks, and can choose the wrong order."], "caution": "Some of these results are doubtful; see the notes after them.", "values": {"formation_energy_eV_per_atom": -2.402, "energy_above_hull_meV_per_atom": 108, "cohesive_energy_eV_per_atom": 4.94, "band_gap_eV": 0.0, "states_at_fermi_level_per_eV_per_atom": 0.44, "unenhanced_sommerfeld_coefficient_mJ_per_K2_per_mol_of_atoms": 1.04, "density_g_per_cm3": 5.96, "volume_Å3_per_atom": 14.4, "magnetic_order": "ferromagnetic", "kind_of_order_is_decided_in_this_method": false, "net_moment_μB_per_formula_unit": 1.0, "formation_energy_with_spin_orbit_eV_per_atom": -2.398, "band_gap_with_spin_orbit_eV": 0.0, "states_at_fermi_level_with_spin_orbit_per_eV_per_atom": 0.44, "dimensions_of_bonding": 3, "is_polar": false, "nearest_neighbours_Å": {"Sb–O": 1.95, "Mg–O": 2.05, "Ba–O": 2.86}, "neighbours": {"Ba1": "12 O (6 at 2.93 and 6 at 3.08 Å) [BaO₁₂ anticuboctahedron]", "Ba2": "12 O (3 at 2.86, 6 at 2.92 and 3 at 3.03 Å) [BaO₁₂ cuboctahedron]", "Mg1": "6 O at 2.09 Å [MgO₆ octahedron]", "Mg2": "6 O at 2.05 Å [MgO₆ octahedron, angles 81 to 99°]", "Sb": "6 O (3 at 1.95 and 3 at 2.03 Å) [SbO₆ octahedron, angles 83 to 95°]", "O1 and O2": "1 Sb at 1.95 to 2.03 Å, 1 Mg at 2.05 to 2.09 Å and 4 Ba at 2.86 to 3.08 Å"}, "shortest_distances_of_other_pairs_Å": {"Mg–Sb": 2.67, "Ba–Sb": 3.48, "Ba–Mg": 3.55}, "lowest_mixture_of_other_formulas": [{"formula": "Ba3MgSb2O9", "space_group": "P6_3/mmc", "share_of_atoms": 0.75, "formation_energy_eV_per_atom": -2.533, "structure_is_from": "the Materials Project"}, {"formula": "BaO2", "space_group": "I4/mmm", "share_of_atoms": 0.15, "formation_energy_eV_per_atom": -2.087, "structure_is_from": "the Materials Project"}, {"formula": "MgO", "space_group": "Fm-3m", "share_of_atoms": 0.1, "formation_energy_eV_per_atom": -2.973, "structure_is_from": "the Materials Project"}], "energy_above_that_mixture_meV_per_atom": 108}, "structure": {"cell": {"a": 5.826, "c": 29.387}, "sites": [["Ba", "6c", 0, 0, 0.1283], ["Ba", "6c", 0, 0, 0.288], ["Mg", "3a", 0, 0, 0], ["Mg", "3b", 0, 0, 0.5], ["Sb", "6c", 0, 0, 0.4093], ["O", "18h", 0.153, 0.847, 0.4539], ["O", "18h", 0.1642, 0.8358, 0.6258]], "relaxed_in": "r²SCAN", "before_relaxation": {"source": "a calculated one from the Alexandria database", "space_group": "R-3m", "cell": {"a": 5.904, "c": 29.783}, "sites": [["Ba", "6c", 0, 0, 0.1275], ["Ba", "6c", 0, 0, 0.2877], ["Mg", "3a", 0, 0, 0], ["Mg", "3b", 0, 0, 0.5], ["Sb", "6c", 0, 0, 0.4094], ["O", "18h", 0.1529, 0.8471, 0.4538], ["O", "18h", 0.1644, 0.8356, 0.6258]]}}, "notes_on_the_results": {"notes": ["Through its 12 O, Ba1 shares faces with 7 Ba, 4 Mg and 3 Sb, and corners with 9 Ba and 3 Sb. Through its 12 O, Ba2 shares faces with 7 Ba, 3 Mg and 4 Sb, and corners with 9 Ba and 3 Mg. Through its 6 O, Mg1 shares faces with 8 Ba, and corners with 6 Sb. Through its 6 O, Mg2 shares faces with 6 Ba and 2 Sb, and corners with 6 Ba. Through its 6 O, Sb shares faces with 7 Ba and 1 Mg, and corners with 3 Ba and 3 Mg.", "The magnetic order is undecided, since the lowest states are too close to rank with confidence.", "The crystal's carriers and moments are those of holes in its anions' p bands. A functional without exact exchange spreads such holes too far, and so can a hybrid on the same symmetric structure. A real crystal would probably trap them, on single anions or in bonds between two, and not be a magnetic metal."]}, "run_times": {"relaxation_and_ground_state": ["The learned potential PET-MAD, first guess at the structure, which DFT may not use (20 atoms): 11 s on 4 vCPUs (Intel Xeon).", "r²SCAN single point, 5 runs (20 atoms): from 13 s (64 k-points, light settings) to 32 s (64 k-points, spin-polarised, light settings) on 4 vCPUs (Intel Xeon), summing to 1.9 min.", "r²SCAN single point, 16 runs (spin-polarised): from 9 s (20 atoms, 128 k-points, light settings) to 65 s (40 atoms, 32 k-points, light settings) on 16 vCPUs, summing to 8.8 min.", "r²SCAN relaxation, 3 runs (196 k-points, spin-polarised): from 14 s (20 atoms, 6 steps) to 72 s (40 atoms, 4 steps) on 16 vCPUs, summing to 2.0 min.", "r²SCAN single point with band energies, 2 runs (20 atoms, 392 k-points, spin-polarised): 34 s (bands at 6 k-points) and 39 s (bands at 98 k-points) on 16 vCPUs (Intel Xeon).", "r²SCAN single point with density of states (20 atoms, 64 k-points, 512-point k-mesh for the density of states, spin-polarised): 31 s on 16 vCPUs (Intel Xeon).", "r²SCAN+SOC single point with density of states (20 atoms, 64 k-points, 512-point k-mesh for the density of states): 42 s on 16 vCPUs (Intel Xeon).", "Together these used 3.7 vCPU-hours."]}}